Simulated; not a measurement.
{"formula": "Ti3Cu2Au2", "space_group": "I4/mmm", "property": "Bader charges", "method": {"name": "r²SCAN, with Bader's analysis of an all-electron density by linearised augmented plane waves (LAPW), on the structure that was relaxed by PAW", "program": "The DFT code, after a first analysis in the DFT code", "known_error": "LAPW is used since a first analysis by PAW showed a very flat density between the atoms. There a small change of the density can create, remove or multiply the electrons outside the atoms, and the DFT code warns that even a small error or strain can change an atom's charge by over 1 e. We give no figure for LAPW's own error, and these values are for one functional, one volume and one k-mesh, and for its default basis. A larger basis can still change or remove a faint maximum."}, "notes": ["Sites are numbered by element in the order of the structure's list, and are given only where an element's atoms differ by 0.05 e or more.", "A Bader charge is not an oxidation state: in a salt it's usually smaller, and in an alloy it also counts how the atoms share the space.", "Our own script averages the atoms' charges, and gives any maximum of the density on a bond between two like atoms of a non-metal or metalloid to those atoms.", "Electrons between the atoms, as in an electride, count as an atom's unless the density has a maximum there.", "The values leave out spin–orbit coupling.", "The remaining notes are on the crystal's structure and ground state.", "r²SCAN can give a metal moments that are too large, or that the real one lacks, and can choose the wrong order."], "caution": "The crystal's structure or ground state is in some doubt; see the notes after the results.", "values": {"mean_charges_e": {"Ti": 1.11, "Cu": -0.41, "Au": -1.21}, "charges_of_unlike_sites_e": {"Ti1": 1.39, "Ti2": 0.97}, "mean_basin_volumes_Å3": {"Ti": 11.7, "Cu": 14.0, "Au": 21.5}, "electrons_outside_the_atoms_per_formula_unit": 0.1}, "structure": {"cell": {"a": 3.24, "c": 20.338}, "sites": [["Ti", "2a", 0, 0, 0], ["Ti", "4e", 0, 0, 0.2911], ["Cu", "4e", 0, 0, 0.4354], ["Au", "4e", 0, 0, 0.1358]], "relaxed_in": "r²SCAN", "starting_structure": "a calculated one, made by putting other elements into a structure from the Materials Project or the Crystallography Open Database and relaxing it with the learned potential PET-OMat"}, "ground_state": {"method": "r²SCAN", "program": "dft", "energy_above_hull_meV_per_atom": 0, "magnetic_order": "antiferromagnetic", "kind_of_order_is_decided_in_this_method": false}, "notes_on_the_results": {"notes": ["The density has maxima away from the nuclei, whose 0.10 electrons per formula unit belong to no atom.", "Those maxima are faint: on the way to a nearby nucleus the density falls by at most 0.24%. The charges of a formula unit's atoms add up to the electrons outside the atoms, and so depend on them too.", "No other run in this record confirms LAPW's figures.", "The LAPW run was spin-polarised, and its cell of 14 atoms ended with an absolute magnetisation of 1.41 μB, for the first analysis's 1.40.", "The remaining notes are on the crystal's structure and ground state.", "The magnetic order is undecided, since the lowest states are too close to rank with confidence."]}, "run_times": {"this_property": ["r²SCAN single point with Bader charges (14 atoms, 512 k-points, spin-polarised): 41 s on 16 vCPUs (AMD EPYC).", "r²SCAN all-electron LAPW single point with Bader charges (14 atoms, 512 k-points, spin-polarised): 10 min on 4 vCPUs (Intel Xeon).", "Together these used 53 vCPU-minutes."]}}